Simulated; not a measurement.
{"formula": "Ba3LuYS6", "space_group": "R-3c", "property": "spin–orbit splittings at the band edges", "method": {"name": "r²SCAN with spin–orbit coupling", "program": "dft", "known_error": "In our tests on 11 semiconductors with no atom heavier than tellurium, r²SCAN's split-off energies were typically 5% under the measured ones (in Carrier and Wei, arXiv:cond-mat/0403409), while its gaps are usually too narrow, and its spin splittings have had only one test against measurement (Sakano et al., arXiv:1205.3005)."}, "notes": ["The bands, and so the gap, were made self-consistent with spin–orbit coupling, with no atom moved.", "The crystal has an inversion, which with time reversal keeps every level twofold, so no band's spins are split.", "Coordinates of k are in the reciprocal axes of the conventional cell.", "The remaining notes are on the crystal's structure and ground state.", "The gap in r²SCAN+rVV10 is typically 20 to 30% too narrow, by our tests."], "values": {"r²SCAN_gap_without_the_coupling_eV": 2.61, "r²SCAN_gap_with_the_coupling_eV": 2.56, "valence_top_at": "Γ", "conduction_bottom_at": "near k = (0.33, 0.33, 0)", "valence_split_off_energy_eV": 0.15, "valence_spin_splitting_meV": 0, "valence_spin_splitting_coefficient_α_eV_Å": 0, "conduction_spin_splitting_meV": 0, "conduction_spin_splitting_coefficient_α_eV_Å": 0}, "structure": {"cell": {"a": 12.149, "c": 13.929}, "sites": [["Ba", "18e", 0.3776, 0, 0.25], ["Lu", "6b", 0, 0, 0], ["Y", "6a", 0, 0, 0.25], ["S", "36f", 0.0245, 0.1821, 0.3822]], "relaxed_in": "r²SCAN+rVV10", "starting_structure": "a guess, made by putting other elements into another crystal's structure, and relaxing or resizing it with learned potentials"}, "ground_state": {"method": "r²SCAN+rVV10", "program": "dft", "energy_above_hull_meV_per_atom": 0, "magnetic_order": "none"}, "notes_on_the_results": {"notes": ["Without the coupling, the valence edge at Γ has three levels within 11 meV. With it, the second pair of levels there lies 7.0 meV lower than the first, and the third 152 meV lower. That fits one threefold level which the crystal field has split, with a split-off energy of 148 meV, though the levels' orbitals weren't examined.", "Without the coupling, the conduction edge isn't a threefold level that lies clear of the other bands, so it gets no split-off energy."]}, "run_times": {"this_property": ["r²SCAN single point, 2 runs (22 atoms): 15 s (3×3×3 k-mesh) and 36 s (80 k-points) on 4 vCPUs (Intel Xeon).", "r²SCAN single point with band energies, 3 runs (22 atoms, 3×3×3 k-mesh): from 11 s (bands at 19 k-points) to 16 s (bands at 25 k-points) on 16 vCPUs (Intel Xeon), summing to 40 s.", "r²SCAN+SOC single point with band energies (22 atoms, 3×3×3 k-mesh, with a search for the band edges over many further k-points): 57 s on 16 vCPUs (Intel Xeon).", "Together these used 29 vCPU-minutes."]}}